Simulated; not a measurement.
{"material": "monolayer WS₂ on Cu(111)", "family": "contacts to monolayer semiconductors", "design": {"channel": "WS2", "contact": "Cu", "face": null}, "system": "monolayer WS₂ on Cu(111)", "channel": "WS₂", "contact": "Cu", "contact_structure": "fcc", "contact_face": "(111)", "method": "One unstrained sheet on a slab of the contact, relaxed in r²SCAN+rVV10 by our DFT code, with 0.1 eV of Gaussian smearing, from a structure that the learned potential PET-MAD had chosen and relaxed. The free sheet's HSE06 band edges, with spin–orbit shifts from r²SCAN in VASP, are placed by the electrostatic potential at the sheet's innermost atoms. The values are the cells' weighted mean.", "check_against_measurements": {"summary": "Against published spectra of 18 monolayers on clean conductors (such as those of Bruix et al.), hole barriers were 0.20 eV off (root mean square, and 0.64 at worst), and the change from one channel to another 0.13 eV off, while three monolayer transistors' electron barriers (Xing et al. and Liu et al.) were 0.16 to 0.63 eV under the calculated ones. The change from one contact to another is much less sure: in those spectra it was 0.23 eV off, no better than predicting no change (0.20), and in devices, mostly of thicker flakes that were calculated as one sheet, it was 0.34 eV off against 0.42, a gain that rests on one laboratory's series, with only 5 of 14 large calculated changes measured at half their size or more. One more measured contact gave no result, as its relaxation didn't settle. A later comparison, with one spectrum each of MoSSe, WSSe, PtTe₂, phosphorene, arsenene and PbI₂ (such as that of Sakano et al.), was worse: their hole barriers were 0.38 eV off (0.73 for phosphorene), and a change of channel 0.41 eV, against 0.73 for predicting none. Beyond those, only the dichalcogenides of Mo and W, PtSe₂, InSe and GaSe were compared. The other properties, the metallic compounds and most of the other contacts weren't.", "properties": {"electron barrier": {"bar": "missed, with an error of 0.23 eV in a change of contact in spectra, against 0.20 for predicting no change, though it met the bar in devices and, over all the spectra, for a change of channel", "least_change_taken_as_resolved": "0.45 eV"}, "hole barrier": {"bar": "missed, with an error of 0.23 eV in a change of contact in spectra, against 0.20 for predicting no change, though it met the bar in devices and, over all the spectra, for a change of channel", "least_change_taken_as_resolved": "0.45 eV"}}, "failed": {"a barrier's change between two contacts, against spectra": "an error in a change of 0.23 eV, against a bar of 0.40 and 0.20 for predicting no change, though it beat that against devices"}}, "limits": "This is an ideal, clean and static contact to an undoped sheet, unlike a metal that is evaporated straight onto one. The free sheet's edges are moved rigidly, which leaves out the contact's screening of the gap and the mixing of their states. Barriers read from transistors can be far lower. Only Fe, Co and Ni have spin, and no charge density wave is looked for. The sheet can shift one thin slab's work function by up to about 0.3 eV.", "caution": "Some of these results are doubtful; see the notes after them.", "definitions": "The electron barrier is the sheet's conduction edge less the Fermi level, and the hole barrier the Fermi level less its valence edge. The spacing is between the two facing planes of atoms. The work of separation parts the two without letting either relax.", "free_sheet": {"lattice_A": [3.17, 3.17], "ionisation_energy_eV": 5.89, "electron_affinity_eV": 3.823}, "values": {"electron_barrier_eV": 0.548, "hole_barrier_eV": 1.518, "work_function_of_slab_underside_eV": 4.931, "vacuum_level_change_on_adding_sheet_eV": -0.533, "rigid_work_of_separation_J_per_m2": 0.857, "spacing_between_outer_planes_A": 2.395}, "cells": [{"contact_thickness": "5 planes", "contact_strains": [0.0004, 0.0004], "area_A2": 104.4, "weight": 0.5, "values": {"electron_barrier_eV": 0.529, "hole_barrier_eV": 1.537, "work_function_of_slab_underside_eV": 4.943, "vacuum_level_change_on_adding_sheet_eV": -0.568, "rigid_work_of_separation_J_per_m2": 0.852, "spacing_between_outer_planes_A": 2.395}, "largest_force_eV_per_A": 0.028, "structure_from_learned_potential": {"cell_A": [[0.0, 10.98, 0.0], [-9.509, -5.49, 0.0], [0.0, 0.0, 27.701]], "symbols": ["W", "S", "S", "W", "S", "S", "W", "S", "S", "W", "S", "S", "W", "S", "S", "W", "S", "S", "W", "S", "S", "W", "S", "S", "W", "S", "S", "W", "S", "S", "W", "S", "S", "W", "S", "S", "Cu", "Cu", "Cu", "Cu", "Cu", "Cu", "Cu", "Cu", "Cu", "Cu", "Cu", "Cu", "Cu", "Cu", "Cu", "Cu", "Cu", "Cu", "Cu", "Cu", "Cu", "Cu", "Cu", "Cu", "Cu", "Cu", "Cu", "Cu", "Cu", "Cu", "Cu", "Cu", "Cu", "Cu", "Cu", "Cu", "Cu", "Cu", "Cu", "Cu", "Cu", "Cu", "Cu", "Cu", "Cu", "Cu", "Cu", "Cu", "Cu", "Cu", "Cu", "Cu", "Cu", "Cu", "Cu", "Cu", "Cu", "Cu", "Cu", "Cu", "Cu", "Cu", "Cu", "Cu", "Cu", "Cu", "Cu", "Cu", "Cu", "Cu", "Cu", "Cu", "Cu", "Cu", "Cu", "Cu", "Cu", "Cu", "Cu", "Cu", "Cu", "Cu", "Cu", "Cu", "Cu", "Cu", "Cu", "Cu", "Cu", "Cu", "Cu", "Cu", "Cu", "Cu", "Cu"], "positions_A": [[-14.105, 1.23, 19.11], [-14.114, 3.058, 20.669], [-14.09, 3.051, 17.525], [-10.933, 1.232, 19.125], [-10.941, 3.055, 20.698], [-10.918, 3.066, 17.562], [-12.519, 3.97, 19.125], [-12.525, 5.803, 20.682], [-12.502, 5.793, 17.543], [-14.104, 6.719, 19.109], [-14.101, 8.546, 20.677], [-14.109, 8.555, 17.533], [-9.35, 3.976, 19.149], [-9.35, 5.813, 20.701], [-9.356, 5.791, 17.565], [-10.934, 6.717, 19.13], [-10.933, 8.556, 20.677], [-10.937, 8.537, 17.534], [-12.52, 9.465, 19.112], [-12.523, 11.294, 20.677], [-12.511, 11.299, 17.534], [-6.182, 3.976, 19.126], [-6.179, 5.81, 20.681], [-6.198, 5.799, 17.541], [-7.771, 6.721, 19.126], [-7.763, 8.56, 20.669], [-7.781, 8.539, 17.525], [-9.351, 9.466, 19.108], [-9.345, 11.292, 20.678], [-9.349, 11.314, 17.537], [-6.181, 9.465, 19.096], [-6.175, 11.288, 20.667], [-6.177, 11.308, 17.522], [-7.761, 12.212, 19.12], [-7.757, 14.035, 20.695], [-7.775, 14.055, 17.56], [-8.465, -3.162, 15.199], [-5.988, -2.885, 15.158], [-7.512, -0.877, 15.153], [-9.047, 1.127, 15.206], [-5.019, -0.557, 15.158], [-6.518, 1.409, 15.184], [-8.006, 3.432, 15.223], [-2.514, -0.242, 15.214], [-3.997, 1.748, 15.155], [-5.488, 3.718, 15.179], [-6.966, 5.759, 15.212], [0.022, 0.019, 15.225], [-1.476, 2.065, 15.191], [-3.002, 4.05, 15.141], [-4.507, 6.057, 15.151], [-0.507, 4.343, 15.151], [-2.048, 6.36, 15.178], [-3.54, 8.406, 15.194], [-1.037, 8.676, 15.223], [-0.167, 1.445, 13.155], [-7.173, -3.756, 13.155], [-8.675, -1.734, 13.155], [-0.667, 5.779, 13.155], [-6.172, -1.445, 13.155], [-7.674, 0.578, 13.155], [-9.175, 2.6, 13.155], [-3.67, -1.156, 13.155], [-5.171, 0.867, 13.155], [-6.673, 2.889, 13.155], [-8.174, 4.912, 13.155], [-1.168, 10.113, 13.155], [-2.669, 1.156, 13.155], [-4.17, 3.178, 13.155], [-5.672, 5.201, 13.155], [-1.668, 3.467, 13.155], [-3.17, 5.49, 13.155], [-4.671, 7.512, 13.155], [-2.169, 7.801, 13.155], [-1.334, 0.578, 11.102], [-8.341, -4.623, 11.102], [-0.334, 2.889, 11.102], [-1.835, 4.912, 11.102], [-7.34, -2.312, 11.102], [-8.841, -0.289, 11.102], [-0.834, 7.223, 11.102], [-4.838, -2.023, 11.102], [-6.339, 0.0, 11.102], [-7.84, 2.023, 11.102], [-9.342, 4.045, 11.102], [-2.336, 9.246, 11.102], [-3.837, 0.289, 11.102], [-5.338, 2.312, 11.102], [-6.84, 4.334, 11.102], [-2.836, 2.6, 11.102], [-4.337, 4.623, 11.102], [-5.839, 6.646, 11.102], [-3.336, 6.934, 11.102], [-2.502, -0.289, 9.044], [0.0, 0.0, 9.044], [-1.501, 2.023, 9.044], [-3.003, 4.045, 9.044], [-8.508, -3.178, 9.044], [-0.5, 4.334, 9.044], [-2.002, 6.357, 9.044], [-6.006, -2.889, 9.044], [-7.507, -0.867, 9.044], [-9.008, 1.156, 9.044], [-1.001, 8.668, 9.044], [-3.503, 8.379, 9.044], [-5.004, -0.578, 9.044], [-6.506, 1.445, 9.044], [-8.007, 3.467, 9.044], [-4.004, 1.734, 9.044], [-5.505, 3.756, 9.044], [-7.006, 5.779, 9.044], [-4.504, 6.068, 9.044], [-3.67, -1.156, 7.0], [-1.168, 10.113, 7.0], [-2.669, 1.156, 7.0], [-4.17, 3.178, 7.0], [-0.167, 1.445, 7.0], [-1.668, 3.467, 7.0], [-3.17, 5.49, 7.0], [-7.173, -3.756, 7.0], [-8.675, -1.734, 7.0], [-0.667, 5.779, 7.0], [-2.169, 7.801, 7.0], [-4.671, 7.512, 7.0], [-6.172, -1.445, 7.0], [-7.674, 0.578, 7.0], [-9.175, 2.6, 7.0], [-5.171, 0.867, 7.0], [-6.673, 2.889, 7.0], [-8.174, 4.912, 7.0], [-5.672, 5.201, 7.0]]}, "structure_after_dft": {"cell_A": [[0.0, 10.98, 0.0], [-9.509, -5.49, 0.0], [0.0, 0.0, 27.701]], "symbols": ["W", "S", "S", "W", "S", "S", "W", "S", "S", "W", "S", "S", "W", "S", "S", "W", "S", "S", "W", "S", "S", "W", "S", "S", "W", "S", "S", "W", "S", "S", "W", "S", "S", "W", "S", "S", "Cu", "Cu", "Cu", "Cu", "Cu", "Cu", "Cu", "Cu", "Cu", "Cu", "Cu", "Cu", "Cu", "Cu", "Cu", "Cu", "Cu", "Cu", "Cu", "Cu", "Cu", "Cu", "Cu", "Cu", "Cu", "Cu", "Cu", "Cu", "Cu", "Cu", "Cu", "Cu", "Cu", "Cu", "Cu", "Cu", "Cu", "Cu", "Cu", "Cu", "Cu", "Cu", "Cu", "Cu", "Cu", "Cu", "Cu", "Cu", "Cu", "Cu", "Cu", "Cu", "Cu", "Cu", "Cu", "Cu", "Cu", "Cu", "Cu", "Cu", "Cu", "Cu", "Cu", "Cu", "Cu", "Cu", "Cu", "Cu", "Cu", "Cu", "Cu", "Cu", "Cu", "Cu", "Cu", "Cu", "Cu", "Cu", "Cu", "Cu", "Cu", "Cu", "Cu", "Cu", "Cu", "Cu", "Cu", "Cu", "Cu", "Cu", "Cu", "Cu", "Cu", "Cu", "Cu"], "positions_A": [[-14.107, 1.233, 19.134], [-14.115, 3.055, 20.704], [-14.083, 3.058, 17.551], [-10.924, 1.239, 19.155], [-10.94, 3.051, 20.743], [-10.903, 3.075, 17.595], [-12.511, 3.969, 19.164], [-12.526, 5.805, 20.72], [-12.493, 5.778, 17.572], [-14.098, 6.718, 19.136], [-14.092, 8.55, 20.698], [-14.121, 8.557, 17.552], [-9.347, 3.979, 19.195], [-9.351, 5.819, 20.748], [-9.357, 5.782, 17.6], [-10.932, 6.712, 19.164], [-10.936, 8.564, 20.701], [-10.928, 8.524, 17.556], [-12.516, 9.466, 19.124], [-12.523, 11.291, 20.696], [-12.501, 11.313, 17.552], [-6.186, 3.982, 19.157], [-6.174, 5.814, 20.716], [-6.216, 5.807, 17.568], [-7.774, 6.722, 19.165], [-7.764, 8.568, 20.705], [-7.78, 8.535, 17.553], [-9.347, 9.471, 19.135], [-9.342, 11.294, 20.712], [-9.334, 11.329, 17.563], [-6.179, 9.467, 19.131], [-6.168, 11.29, 20.702], [-6.18, 11.313, 17.549], [-7.757, 12.222, 19.157], [-7.748, 14.038, 20.741], [-7.782, 14.068, 17.592], [-8.467, -3.152, 15.183], [-5.996, -2.891, 15.131], [-7.508, -0.871, 15.128], [-9.048, 1.125, 15.201], [-5.011, -0.568, 15.132], [-6.501, 1.404, 15.167], [-7.998, 3.423, 15.236], [-2.513, -0.239, 15.214], [-3.986, 1.746, 15.132], [-5.474, 3.71, 15.168], [-6.959, 5.754, 15.21], [0.027, 0.025, 15.241], [-1.474, 2.077, 15.184], [-3.0, 4.049, 15.108], [-4.507, 6.047, 15.127], [-0.51, 4.351, 15.128], [-2.058, 6.353, 15.168], [-3.548, 8.395, 15.176], [-1.045, 8.673, 15.238], [-0.167, 1.445, 13.137], [-7.173, -3.756, 13.137], [-8.675, -1.734, 13.137], [-0.667, 5.779, 13.137], [-6.172, -1.445, 13.137], [-7.674, 0.578, 13.137], [-9.175, 2.6, 13.137], [-3.67, -1.156, 13.137], [-5.171, 0.867, 13.137], [-6.673, 2.889, 13.137], [-8.174, 4.912, 13.137], [-1.168, 10.113, 13.137], [-2.669, 1.156, 13.137], [-4.17, 3.178, 13.137], [-5.672, 5.201, 13.137], [-1.668, 3.467, 13.137], [-3.17, 5.49, 13.137], [-4.671, 7.512, 13.137], [-2.169, 7.801, 13.137], [-1.334, 0.578, 11.087], [-8.341, -4.623, 11.087], [-0.334, 2.889, 11.087], [-1.835, 4.912, 11.087], [-7.34, -2.312, 11.087], [-8.841, -0.289, 11.087], [-0.834, 7.223, 11.087], [-4.838, -2.023, 11.087], [-6.339, 0.0, 11.087], [-7.84, 2.023, 11.087], [-9.342, 4.045, 11.087], [-2.336, 9.246, 11.087], [-3.837, 0.289, 11.087], [-5.338, 2.312, 11.087], [-6.84, 4.334, 11.087], [-2.836, 2.6, 11.087], [-4.337, 4.623, 11.087], [-5.839, 6.646, 11.087], [-3.336, 6.934, 11.087], [-2.502, -0.289, 9.038], [0.0, 0.0, 9.038], [-1.501, 2.023, 9.038], [-3.003, 4.045, 9.038], [-8.508, -3.178, 9.038], [-0.5, 4.334, 9.038], [-2.002, 6.357, 9.038], [-6.006, -2.889, 9.038], [-7.507, -0.867, 9.038], [-9.008, 1.156, 9.038], [-1.001, 8.668, 9.038], [-3.503, 8.379, 9.038], [-5.004, -0.578, 9.038], [-6.506, 1.445, 9.038], [-8.007, 3.467, 9.038], [-4.004, 1.734, 9.038], [-5.505, 3.756, 9.038], [-7.006, 5.779, 9.038], [-4.504, 6.068, 9.038], [-3.67, -1.156, 7.0], [-1.168, 10.113, 7.0], [-2.669, 1.156, 7.0], [-4.17, 3.178, 7.0], [-0.167, 1.445, 7.0], [-1.668, 3.467, 7.0], [-3.17, 5.49, 7.0], [-7.173, -3.756, 7.0], [-8.675, -1.734, 7.0], [-0.667, 5.779, 7.0], [-2.169, 7.801, 7.0], [-4.671, 7.512, 7.0], [-6.172, -1.445, 7.0], [-7.674, 0.578, 7.0], [-9.175, 2.6, 7.0], [-5.171, 0.867, 7.0], [-6.673, 2.889, 7.0], [-8.174, 4.912, 7.0], [-5.672, 5.201, 7.0]]}}, {"contact_thickness": "6 planes", "contact_strains": [0.0004, 0.0004], "area_A2": 104.4, "weight": 0.5, "values": {"electron_barrier_eV": 0.567, "hole_barrier_eV": 1.499, "work_function_of_slab_underside_eV": 4.92, "vacuum_level_change_on_adding_sheet_eV": -0.497, "rigid_work_of_separation_J_per_m2": 0.862, "spacing_between_outer_planes_A": 2.395}, "largest_force_eV_per_A": 0.03, "structure_from_learned_potential": {"cell_A": [[0.0, 10.98, 0.0], [-9.509, -5.49, 0.0], [0.0, 0.0, 29.768]], "symbols": ["W", "S", "S", "W", "S", "S", "W", "S", "S", "W", "S", "S", "W", "S", "S", "W", "S", "S", "W", "S", "S", "W", "S", "S", "W", "S", "S", "W", "S", "S", "W", "S", "S", "W", "S", "S", "Cu", "Cu", "Cu", "Cu", "Cu", "Cu", "Cu", "Cu", "Cu", "Cu", "Cu", "Cu", "Cu", "Cu", "Cu", "Cu", "Cu", "Cu", "Cu", "Cu", "Cu", "Cu", "Cu", "Cu", "Cu", "Cu", "Cu", "Cu", "Cu", "Cu", "Cu", "Cu", "Cu", "Cu", "Cu", "Cu", "Cu", "Cu", "Cu", "Cu", "Cu", "Cu", "Cu", "Cu", "Cu", "Cu", "Cu", "Cu", "Cu", "Cu", "Cu", "Cu", "Cu", "Cu", "Cu", "Cu", "Cu", "Cu", "Cu", "Cu", "Cu", "Cu", "Cu", "Cu", "Cu", "Cu", "Cu", "Cu", "Cu", "Cu", "Cu", "Cu", "Cu", "Cu", "Cu", "Cu", "Cu", "Cu", "Cu", "Cu", "Cu", "Cu", "Cu", "Cu", "Cu", "Cu", "Cu", "Cu", "Cu", "Cu", "Cu", "Cu", "Cu", "Cu", "Cu", "Cu", "Cu", "Cu", "Cu", "Cu", "Cu", "Cu", "Cu", "Cu", "Cu", "Cu", "Cu", "Cu", "Cu", "Cu", "Cu", "Cu", "Cu", "Cu"], "positions_A": [[-17.429, 2.789, 21.198], [-17.437, 4.614, 22.767], [-17.414, 4.618, 19.631], [-14.258, 2.792, 21.195], [-14.255, 4.615, 22.768], [-14.272, 4.629, 19.632], [-15.847, 5.532, 21.218], [-15.846, 7.371, 22.765], [-15.852, 7.346, 19.629], [-17.431, 8.275, 21.195], [-17.43, 10.112, 22.747], [-17.433, 10.1, 19.603], [-12.68, 5.534, 21.197], [-12.677, 7.369, 22.749], [-12.695, 7.354, 19.609], [-14.266, 8.28, 21.192], [-14.258, 10.116, 22.738], [-14.275, 10.102, 19.593], [-15.846, 11.023, 21.179], [-15.842, 12.849, 22.751], [-15.843, 12.872, 19.613], [-9.508, 5.532, 21.183], [-9.512, 7.362, 22.747], [-9.497, 7.365, 19.605], [-11.093, 8.277, 21.179], [-11.101, 10.105, 22.738], [-11.078, 10.098, 19.594], [-12.677, 11.022, 21.166], [-12.67, 12.845, 22.739], [-12.676, 12.869, 19.596], [-9.506, 11.017, 21.193], [-9.511, 12.85, 22.749], [-9.492, 12.84, 19.609], [-11.091, 13.767, 21.18], [-11.089, 15.594, 22.748], [-11.1, 15.603, 19.605], [-8.556, -3.169, 17.254], [-6.045, -2.913, 17.281], [-7.538, -0.848, 17.292], [-9.014, 1.207, 17.278], [-4.997, -0.604, 17.293], [-6.479, 1.473, 17.292], [-7.984, 3.508, 17.248], [-2.482, -0.324, 17.253], [-3.959, 1.723, 17.281], [-5.468, 3.774, 17.258], [-7.022, 5.788, 17.221], [-0.002, 0.004, 17.209], [-1.501, 2.018, 17.221], [-2.988, 4.053, 17.224], [-4.516, 6.054, 17.226], [-0.534, 4.369, 17.262], [-2.015, 6.374, 17.225], [-3.512, 8.34, 17.264], [-0.992, 8.676, 17.22], [-0.167, 1.445, 15.223], [-7.173, -3.756, 15.223], [-8.675, -1.734, 15.223], [-0.667, 5.779, 15.223], [-6.172, -1.445, 15.223], [-7.674, 0.578, 15.223], [-9.175, 2.6, 15.223], [-3.67, -1.156, 15.223], [-5.171, 0.867, 15.223], [-6.673, 2.889, 15.223], [-8.174, 4.912, 15.223], [-1.168, 10.113, 15.223], [-2.669, 1.156, 15.223], [-4.17, 3.178, 15.223], [-5.672, 5.201, 15.223], [-1.668, 3.467, 15.223], [-3.17, 5.49, 15.223], [-4.671, 7.512, 15.223], [-2.169, 7.801, 15.223], [-1.334, 0.578, 13.168], [-8.341, -4.623, 13.168], [-0.334, 2.889, 13.168], [-1.835, 4.912, 13.168], [-7.34, -2.312, 13.168], [-8.841, -0.289, 13.168], [-0.834, 7.223, 13.168], [-4.838, -2.023, 13.168], [-6.339, 0.0, 13.168], [-7.84, 2.023, 13.168], [-9.342, 4.045, 13.168], [-2.336, 9.246, 13.168], [-3.837, 0.289, 13.168], [-5.338, 2.312, 13.168], [-6.84, 4.334, 13.168], [-2.836, 2.6, 13.168], [-4.337, 4.623, 13.168], [-5.839, 6.646, 13.168], [-3.336, 6.934, 13.168], [-2.502, -0.289, 11.102], [0.0, 0.0, 11.102], [-1.501, 2.023, 11.102], [-3.003, 4.045, 11.102], [-8.508, -3.178, 11.102], [-0.5, 4.334, 11.102], [-2.002, 6.357, 11.102], [-6.006, -2.889, 11.102], [-7.507, -0.867, 11.102], [-9.008, 1.156, 11.102], [-1.001, 8.668, 11.102], [-3.503, 8.379, 11.102], [-5.004, -0.578, 11.102], [-6.506, 1.445, 11.102], [-8.007, 3.467, 11.102], [-4.004, 1.734, 11.102], [-5.505, 3.756, 11.102], [-7.006, 5.779, 11.102], [-4.504, 6.068, 11.102], [-3.67, -1.156, 9.044], [-1.168, 10.113, 9.044], [-2.669, 1.156, 9.044], [-4.17, 3.178, 9.044], [-0.167, 1.445, 9.044], [-1.668, 3.467, 9.044], [-3.17, 5.49, 9.044], [-7.173, -3.756, 9.044], [-8.675, -1.734, 9.044], [-0.667, 5.779, 9.044], [-2.169, 7.801, 9.044], [-4.671, 7.512, 9.044], [-6.172, -1.445, 9.044], [-7.674, 0.578, 9.044], [-9.175, 2.6, 9.044], [-5.171, 0.867, 9.044], [-6.673, 2.889, 9.044], [-8.174, 4.912, 9.044], [-5.672, 5.201, 9.044], [-4.838, -2.023, 7.0], [-2.336, 9.246, 7.0], [-3.837, 0.289, 7.0], [-5.338, 2.312, 7.0], [-1.334, 0.578, 7.0], [-2.836, 2.6, 7.0], [-4.337, 4.623, 7.0], [-8.341, -4.623, 7.0], [-0.334, 2.889, 7.0], [-1.835, 4.912, 7.0], [-3.336, 6.934, 7.0], [-5.839, 6.646, 7.0], [-7.34, -2.312, 7.0], [-8.841, -0.289, 7.0], [-0.834, 7.223, 7.0], [-6.339, 0.0, 7.0], [-7.84, 2.023, 7.0], [-9.342, 4.045, 7.0], [-6.84, 4.334, 7.0]]}, "structure_after_dft": {"cell_A": [[0.0, 10.98, 0.0], [-9.509, -5.49, 0.0], [0.0, 0.0, 29.768]], "symbols": ["W", "S", "S", "W", "S", "S", "W", "S", "S", "W", "S", "S", "W", "S", "S", "W", "S", "S", "W", "S", "S", "W", "S", "S", "W", "S", "S", "W", "S", "S", "W", "S", "S", "W", "S", "S", "Cu", "Cu", "Cu", "Cu", "Cu", "Cu", "Cu", "Cu", "Cu", "Cu", "Cu", "Cu", "Cu", "Cu", "Cu", "Cu", "Cu", "Cu", "Cu", "Cu", "Cu", "Cu", "Cu", "Cu", "Cu", "Cu", "Cu", "Cu", "Cu", "Cu", "Cu", "Cu", "Cu", "Cu", "Cu", "Cu", "Cu", "Cu", "Cu", "Cu", "Cu", "Cu", "Cu", "Cu", "Cu", "Cu", "Cu", "Cu", "Cu", "Cu", "Cu", "Cu", "Cu", "Cu", "Cu", "Cu", "Cu", "Cu", "Cu", "Cu", "Cu", "Cu", "Cu", "Cu", "Cu", "Cu", "Cu", "Cu", "Cu", "Cu", "Cu", "Cu", "Cu", "Cu", "Cu", "Cu", "Cu", "Cu", "Cu", "Cu", "Cu", "Cu", "Cu", "Cu", "Cu", "Cu", "Cu", "Cu", "Cu", "Cu", "Cu", "Cu", "Cu", "Cu", "Cu", "Cu", "Cu", "Cu", "Cu", "Cu", "Cu", "Cu", "Cu", "Cu", "Cu", "Cu", "Cu", "Cu", "Cu", "Cu", "Cu", "Cu", "Cu", "Cu"], "positions_A": [[-17.42, 2.795, 21.227], [-17.439, 4.61, 22.811], [-17.399, 4.624, 19.662], [-14.254, 2.8, 21.232], [-14.246, 4.618, 22.812], [-14.28, 4.64, 19.664], [-15.844, 5.534, 21.262], [-15.848, 7.379, 22.808], [-15.852, 7.334, 19.66], [-17.428, 8.27, 21.222], [-17.432, 10.119, 22.763], [-17.423, 10.09, 19.618], [-12.684, 5.54, 21.226], [-12.673, 7.373, 22.782], [-12.71, 7.36, 19.633], [-14.27, 8.28, 21.227], [-14.258, 10.124, 22.77], [-14.271, 10.099, 19.616], [-15.841, 11.03, 21.202], [-15.839, 12.848, 22.785], [-15.828, 12.889, 19.637], [-9.505, 5.536, 21.19], [-9.513, 7.357, 22.765], [-9.486, 7.381, 19.619], [-11.094, 8.279, 21.201], [-11.102, 10.103, 22.77], [-11.071, 10.104, 19.616], [-12.674, 11.025, 21.198], [-12.661, 12.847, 22.772], [-12.681, 12.876, 19.619], [-9.499, 11.015, 21.227], [-9.512, 12.854, 22.78], [-9.485, 12.825, 19.632], [-11.087, 13.766, 21.201], [-11.08, 15.597, 22.764], [-11.114, 15.608, 19.62], [-8.566, -3.181, 17.242], [-6.047, -2.92, 17.278], [-7.545, -0.853, 17.303], [-9.012, 1.207, 17.27], [-4.99, -0.615, 17.304], [-6.475, 1.479, 17.301], [-7.983, 3.517, 17.233], [-2.47, -0.337, 17.242], [-3.955, 1.718, 17.273], [-5.471, 3.784, 17.236], [-7.025, 5.79, 17.196], [-0.002, -0.002, 17.174], [-1.505, 2.004, 17.195], [-2.994, 4.046, 17.196], [-4.51, 6.058, 17.2], [-0.54, 4.354, 17.24], [-2.005, 6.361, 17.195], [-3.497, 8.332, 17.246], [-0.982, 8.671, 17.193], [-0.167, 1.445, 15.203], [-7.173, -3.756, 15.203], [-8.675, -1.734, 15.203], [-0.667, 5.779, 15.203], [-6.172, -1.445, 15.203], [-7.674, 0.578, 15.203], [-9.175, 2.6, 15.203], [-3.67, -1.156, 15.203], [-5.171, 0.867, 15.203], [-6.673, 2.889, 15.203], [-8.174, 4.912, 15.203], [-1.168, 10.113, 15.203], [-2.669, 1.156, 15.203], [-4.17, 3.178, 15.203], [-5.672, 5.201, 15.203], [-1.668, 3.467, 15.203], [-3.17, 5.49, 15.203], [-4.671, 7.512, 15.203], [-2.169, 7.801, 15.203], [-1.334, 0.578, 13.153], [-8.341, -4.623, 13.153], [-0.334, 2.889, 13.153], [-1.835, 4.912, 13.153], [-7.34, -2.312, 13.153], [-8.841, -0.289, 13.153], [-0.834, 7.223, 13.153], [-4.838, -2.023, 13.153], [-6.339, 0.0, 13.153], [-7.84, 2.023, 13.153], [-9.342, 4.045, 13.153], [-2.336, 9.246, 13.153], [-3.837, 0.289, 13.153], [-5.338, 2.312, 13.153], [-6.84, 4.334, 13.153], [-2.836, 2.6, 13.153], [-4.337, 4.623, 13.153], [-5.839, 6.646, 13.153], [-3.336, 6.934, 13.153], [-2.502, -0.289, 11.097], [0.0, 0.0, 11.097], [-1.501, 2.023, 11.097], [-3.003, 4.045, 11.097], [-8.508, -3.178, 11.097], [-0.5, 4.334, 11.097], [-2.002, 6.357, 11.097], [-6.006, -2.889, 11.097], [-7.507, -0.867, 11.097], [-9.008, 1.156, 11.097], [-1.001, 8.668, 11.097], [-3.503, 8.379, 11.097], [-5.004, -0.578, 11.097], [-6.506, 1.445, 11.097], [-8.007, 3.467, 11.097], [-4.004, 1.734, 11.097], [-5.505, 3.756, 11.097], [-7.006, 5.779, 11.097], [-4.504, 6.068, 11.097], [-3.67, -1.156, 9.046], [-1.168, 10.113, 9.046], [-2.669, 1.156, 9.046], [-4.17, 3.178, 9.046], [-0.167, 1.445, 9.046], [-1.668, 3.467, 9.046], [-3.17, 5.49, 9.046], [-7.173, -3.756, 9.046], [-8.675, -1.734, 9.046], [-0.667, 5.779, 9.046], [-2.169, 7.801, 9.046], [-4.671, 7.512, 9.046], [-6.172, -1.445, 9.046], [-7.674, 0.578, 9.046], [-9.175, 2.6, 9.046], [-5.171, 0.867, 9.046], [-6.673, 2.889, 9.046], [-8.174, 4.912, 9.046], [-5.672, 5.201, 9.046], [-4.838, -2.023, 7.008], [-2.336, 9.246, 7.008], [-3.837, 0.289, 7.008], [-5.338, 2.312, 7.008], [-1.334, 0.578, 7.008], [-2.836, 2.6, 7.008], [-4.337, 4.623, 7.008], [-8.341, -4.623, 7.008], [-0.334, 2.889, 7.008], [-1.835, 4.912, 7.008], [-3.336, 6.934, 7.008], [-5.839, 6.646, 7.008], [-7.34, -2.312, 7.008], [-8.841, -0.289, 7.008], [-0.834, 7.223, 7.008], [-6.339, 0.0, 7.008], [-7.84, 2.023, 7.008], [-9.342, 4.045, 7.008], [-6.84, 4.334, 7.008]]}}], "notes_on_the_results": {"notes": ["some of the sheet's atoms lie about a bond's length from the contact's, so mixed states may lie in its gap"]}, "run_times": ["starting structure from the learned potential PET-MAD, 2 runs (131 to 150 atoms): 61 to 93 s each on 16 vCPUs (AMD EPYC).", "r²SCAN+rVV10 relaxation in our DFT code, 2 runs (131 to 150 atoms): 566 to 737 s each on 60 vCPUs (AMD EPYC).", "r²SCAN+rVV10 single point in our DFT code, 2 runs (131 to 150 atoms): 692 to 973 s each on 60 vCPUs (AMD EPYC).", "r²SCAN+rVV10 single points on the whole and its two parts in our DFT code, 2 runs (131 to 150 atoms): 353 to 996 s each on 60 vCPUs (AMD EPYC)."]}